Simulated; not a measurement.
{"material": "amorphous Si₂₀Ge₁₄Se₅₀S₁₆", "nominal_atomic_percent": {"Ge": 14.0, "S": 16.0, "Se": 50.0, "Si": 20.0}, "how_its_cells_were_made": "A learned potential (a NEP) cooled 6 melts of about 100 atoms (starting temperature 1200 K) at 0.7 K/ps, under 0.3 GPa, and another, PET-MAD, annealed them. VASP, in r²SCAN+rVV10 without spin, then relaxed each glass's atoms and volume at 0 K. The melts were cooled under a load, which was chosen to bring six trial glasses near their measured densities. So fast a quench leaves more disorder than a real glass has, and the composition may really crystallise or unmix.", "cell": "Number 5 of 6. One cell's values scatter about the glass's.", "atoms_in_the_cell": {"Ge": 14, "S": 16, "Se": 50, "Si": 20}, "structure": {"method": "A learned potential's quench, last relaxed in r²SCAN+rVV10 by our DFT code.", "cubic_cell_side_angstrom": 14.492, "positions_angstrom": {"Ge": [[9.83, 9.59, 3.65], [0.9, 5.97, 10.1], [1.59, 6.25, 7.27], [5.19, 2.82, 12.87], [5.0, 7.22, 0.74], [7.04, 4.61, 0.57], [11.95, 3.9, 2.56], [9.49, 12.39, 12.56], [7.16, 6.88, 4.09], [10.3, 9.77, 10.08], [2.03, 8.69, 1.98], [6.51, 10.63, 8.58], [10.35, 5.89, 5.39], [10.31, 10.04, 6.73]], "S": [[9.81, 11.38, 5.03], [1.46, 13.48, 13.07], [11.4, 11.4, 13.27], [5.05, 10.92, 6.88], [12.53, 1.25, 4.72], [6.0, 0.53, 5.91], [10.1, 2.25, 0.37], [7.55, 3.41, 6.32], [1.88, 2.26, 14.24], [13.14, 1.03, 14.13], [9.11, 0.1, 12.16], [4.27, 4.17, 11.3], [8.81, 5.43, 3.87], [11.93, 5.42, 12.98], [9.59, 5.94, 7.49], [9.09, 2.01, 3.78]], "Se": [[6.36, 6.49, 13.52], [9.71, 8.05, 13.79], [2.94, 6.79, 9.18], [7.58, 3.15, 12.6], [5.49, 5.91, 2.73], [6.59, 1.76, 9.41], [2.87, 1.75, 4.45], [9.39, 12.03, 10.25], [4.61, 11.78, 12.76], [8.11, 11.27, 14.13], [5.82, 9.1, 10.23], [2.66, 11.27, 9.59], [2.67, 6.76, 0.72], [7.61, 9.03, 3.16], [13.62, 7.54, 10.32], [11.1, 1.65, 9.77], [0.46, 14.3, 2.28], [11.93, 10.52, 8.24], [0.36, 1.8, 10.89], [13.53, 8.26, 13.97], [2.98, 14.15, 7.71], [1.76, 10.69, 0.73], [0.04, 7.94, 3.0], [11.55, 2.99, 7.85], [6.23, 6.9, 6.26], [4.49, 0.65, 12.28], [13.74, 14.47, 7.75], [10.56, 13.73, 2.55], [4.78, 3.52, 0.54], [8.47, 9.24, 8.08], [12.93, 13.4, 11.29], [3.51, 12.81, 4.3], [3.99, 14.14, 1.19], [3.28, 9.04, 3.98], [4.14, 3.46, 7.63], [0.3, 4.55, 8.28], [5.26, 9.55, 0.97], [7.33, 0.42, 0.93], [11.26, 10.26, 1.92], [3.03, 8.68, 12.31], [2.36, 5.66, 5.16], [12.27, 4.7, 5.06], [6.84, 5.5, 9.44], [6.2, 12.82, 9.41], [11.54, 6.35, 2.06], [10.03, 14.33, 6.51], [0.51, 8.29, 6.69], [14.4, 3.71, 2.0], [11.15, 8.26, 5.17], [0.97, 5.26, 12.32]], "Si": [[3.9, 0.11, 5.66], [14.32, 0.26, 12.51], [2.84, 0.41, 13.87], [4.07, 10.3, 11.09], [8.51, 1.36, 13.75], [6.02, 2.22, 7.23], [9.29, 1.03, 1.91], [7.54, 5.31, 7.29], [10.54, 0.55, 4.41], [5.39, 3.71, 9.55], [13.16, 0.65, 9.85], [11.67, 6.98, 14.42], [1.52, 7.76, 4.72], [3.6, 10.14, 13.99], [2.61, 14.46, 2.98], [4.23, 12.34, 8.3], [11.99, 1.04, 6.77], [13.62, 6.61, 12.4], [10.09, 10.17, 14.44], [0.19, 1.72, 0.98]]}}, "density": {"method": "The volume that VASP's r²SCAN+rVV10 gave after the learned potential's quench.", "known_error": "It was about 4% under the measured density in 32 chalcogenide glasses and films.", "g_per_cm3": 3.3}, "thermal_conductivity": {"method": "Calculated by the harmonic theory of Allen and Feldman, in r²SCAN+rVV10 without spin, by our plane-wave PAW DFT code. That relaxed the cell's atoms again at its volume, to 0.003 eV/Å, and found its force constants by perturbation theory, at 300 eV and Γ. They were interpolated to 4×4×4 wavevectors, with the long-ranged forces of the Born charges. A mode's diffusivity sums its couplings to the others by the heat flux, and we gave that sum's delta function a Gaussian's standard deviation of 0.54 meV, which is four spacings of the lower half of the modes. The modes have Bose–Einstein statistics, and the structure is frozen at every temperature. Anharmonicity, the long free paths of sound waves, any electrons' heat and a film's interfaces are left out.", "known_error": "It usually reads low, and it failed its check on changes. For about 35 chalcogenide glasses and films at room temperature, it gave a median of about 0.75 of the measured value, and 0.6 to 1.15 for eight in ten. Most bulk selenides read about 0.7, as did Ge₂Sb₂Te₅, the best-measured film, while one laboratory's films and two Te-rich glasses mostly read high. It followed the changes among bulk Ge–Ga–Se glasses, but among like tellurides it did worse than assuming none. Other temperatures are unchecked, and many such glasses soften or crystallise below 600 K.", "at_300_k_w_per_m_k": 0.172, "along_x_y_and_z_at_300_k_w_per_m_k": [0.118, 0.122, 0.277], "by_temperature_w_per_m_k": {"100 K": 0.144, "150 K": 0.158, "200 K": 0.165, "250 K": 0.17, "300 K": 0.172, "400 K": 0.175, "500 K": 0.177, "600 K": 0.178}}, "dielectric_response": {"method": "Perturbation theory in r²SCAN+rVV10 by our DFT code, on one shifted k-point, with the ions' part from the harmonic modes at Γ. One soft mode can dominate that part in a cell.", "known_error": "These weren't checked against measurements, and defect levels in a quenched cell's gap can inflate them. In 99 chalcogenide cells the electronic constant was a median 6% above that of a method in VASP, and the static one 9%.", "electronic_dielectric_constant": 4.87, "static_dielectric_constant": 6.83, "mean_born_charges_e": {"Ge": 2.29, "S": -1.4, "Se": -1.13, "Si": 2.35}}, "run_times": ["r²SCAN+rVV10 relaxation, perturbation theory with a field and Allen–Feldman sums in our DFT code (100 atoms): 891 s on 16 vCPUs (AMD EPYC)."]}